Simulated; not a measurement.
{"formula": "Y3ZnGa12", "space_group": "P4/mmm", "property": "relaxed structure and formation energy", "method": {"name": "r²SCAN", "program": "dft", "known_error": "On alloys and other crystals with few anions or none in our tests, it missed measured formation enthalpies by 0.05 eV per atom and volumes by 1.5% on average. Its competing phases and elements may have used any of our builds. Put on one zero, their energies agreed within 0.13 meV per atom in nine of ten, but about one magnetic run in fifty ended in another state."}, "notes": ["A learned potential took the relaxation's first steps, and DFT finished it. No distortion of lower symmetry was looked for, except any that an order of spins or orbitals brings, so the crystal may be unstable against one.", "The hull is built from a list of measured and predicted phases of these elements, in the same method. Most of those were relaxed by a learned potential and then loosely by DFT, which in a few left the potential's cell as it was.", "In our tests the cohesive energies of 22 transition metals missed by 0.4 eV per atom on average, and a compound carries its elements' errors in proportion.", "The states at the Fermi level are averaged over about 0.1 eV.", "A label such as Y1 counts that element's sites, in the structure's order.", "The formation energy is relative to hcp Y (ferromagnetic in r²SCAN, unlike the real metal; the moments lower that metal by about 40 meV per Y atom), hcp Zn and α-Ga.", "Our list of phases has no other structure of this formula, so none was compared."], "structure": {"cell": {"a": 4.215, "c": 16.796}, "sites": [["Y", "1a", 0, 0, 0], ["Y", "2g", 0, 0, 0.2595], ["Zn", "1b", 0, 0, 0.5], ["Ga", "1c", 0.5, 0.5, 0], ["Ga", "1d", 0.5, 0.5, 0.5], ["Ga", "2h", 0.5, 0.5, 0.2407], ["Ga", "4i", 0, 0.5, 0.1286], ["Ga", "4i", 0, 0.5, 0.3914]], "relaxed_in": "r²SCAN", "before_relaxation": {"source": "a calculated one from the Alexandria database", "space_group": "P4/mmm", "cell": {"a": 4.257, "c": 16.951}, "sites": [["Y", "1a", 0, 0, 0], ["Y", "2g", 0, 0, 0.2571], ["Zn", "1b", 0, 0, 0.5], ["Ga", "1c", 0.5, 0.5, 0], ["Ga", "1d", 0.5, 0.5, 0.5], ["Ga", "2h", 0.5, 0.5, 0.244], ["Ga", "4i", 0, 0.5, 0.1285], ["Ga", "4i", 0, 0.5, 0.3885]]}}, "values": {"formation_energy_eV_per_atom": -0.359, "energy_above_hull_meV_per_atom": 95, "cohesive_energy_eV_per_atom": 3.35, "band_gap_eV": 0.0, "states_at_fermi_level_per_eV_per_atom": 0.3, "unenhanced_sommerfeld_coefficient_mJ_per_K2_per_mol_of_atoms": 0.7, "density_g_per_cm3": 6.5, "volume_Å3_per_atom": 18.65, "magnetic_order": "none", "dimensions_of_bonding": 3, "is_polar": false, "nearest_neighbours_Å": {"Ga–Ga": 2.79, "Zn–Ga": 2.79, "Y–Ga": 2.98}, "neighbours": {"Y1": "12 Ga (4 at 2.98 and 8 at 3.02 Å) [cuboctahedron]", "Y2": "12 Ga (4 at 3.00, 4 at 3.04 and 4 at 3.06 Å) [cuboctahedron]", "Zn": "12 Ga (8 at 2.79 and 4 at 2.98 Å) [cuboctahedron]", "Ga1": "4 Y at 2.98 Å and 8 Ga at 3.02 Å [cuboctahedron]", "Ga2": "8 Ga at 2.79 Å and 4 Zn at 2.98 Å [cuboctahedron]", "Ga3": "8 Ga (4 at 2.83 and 4 at 3.29 Å) and 4 Y at 3.00 Å [cuboctahedron]", "Ga4": "8 Ga (2 at 2.83, 4 at 2.98 and 2 at 3.02 Å) and 4 Y (2 at 3.02 and 2 at 3.04 Å) [cuboctahedron]", "Ga5": "2 Zn at 2.79 Å, 8 Ga (2 at 2.79, 4 at 2.98 and 2 at 3.29 Å) and 2 Y at 3.06 Å"}, "lowest_mixture_of_other_formulas": [{"formula": "YGa6", "space_group": "P4/nbm", "share_of_atoms": 0.569, "formation_energy_eV_per_atom": -0.345, "structure_is_from": "the Materials Project"}, {"formula": "Y3Ga8", "space_group": "C2/m", "share_of_atoms": 0.275, "formation_energy_eV_per_atom": -0.64, "structure_is_by_analogy": true}, {"formula": "YZn2Ga2", "space_group": "I4/mmm", "share_of_atoms": 0.156, "formation_energy_eV_per_atom": -0.524, "structure_is_by_analogy": true}], "energy_above_that_mixture_meV_per_atom": 95}, "notes_on_the_results": {"notes": ["No moments survive from a start with parallel spins."]}, "run_times": {"relaxation_and_ground_state": ["The learned potential PET-MAD, first guess at the structure, which DFT may not use (16 atoms): 11 s on 4 vCPUs (Intel Xeon).", "r²SCAN single point, 4 runs (16 atoms): from 10 s (144 k-points, light settings) to 20 s (288 k-points) on 4 vCPUs (AMD EPYC), summing to 63 s.", "r²SCAN relaxation (16 atoms, 243 k-points, 11 steps): 27 s on 16 vCPUs (AMD EPYC).", "r²SCAN single point with band energies (16 atoms, 196 k-points, bands at 100 k-points): 11 s on 16 vCPUs (AMD EPYC).", "Together these used 15 vCPU-minutes."]}}